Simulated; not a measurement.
{"formula": "Sr3Cu4", "space_group": "Cmcm", "property": "plasma frequency and Fermi velocity", "method": {"name": "r²SCAN", "program": "The DFT code and BoltzTraP2 26.3.1", "known_error": "In our tests on 28 metals, its plasma frequencies missed the measured ones by 13% in the median and were mostly too high, most of all in the magnets Fe and FeSn, at 1.7 and 2.6 times the measured."}, "notes": ["BoltzTraP2 interpolated the bands from 5341 irreducible k-points. The sums over the Fermi surface are at 300 K, without spin–orbit coupling. The plasma frequency is Drude's, unscreened. All electrons are taken to have one mean free path λ, which isn't calculated. Correlations that make electrons heavier are left out."], "structure": {"cell": {"a": 4.395, "b": 11.135, "c": 13.849}, "sites": [["Sr", "4c", 0, 0.016, 0.25], ["Sr", "8f", 0, 0.2679, 0.6043], ["Cu", "4a", 0, 0, 0], ["Cu", "4c", 0, 0.3298, 0.25], ["Cu", "8f", 0, 0.4462, 0.0792]], "relaxed_in": "r²SCAN", "starting_structure": "a calculated one from the Alexandria database"}, "values": {"plasma_frequency_eV": 2.94, "rms_fermi_velocity_1e5_m_per_s": 3.83, "resistivity_times_mean_free_path_1e-16_ohm_m2": 23.8, "lowest_plasma_frequency_eV": 2.16, "highest_plasma_frequency_eV": 3.31, "resistivity_times_mean_free_path_along_best_axis_1e-16_ohm_m2": 19.2, "resistivity_times_mean_free_path_along_worst_axis_1e-16_ohm_m2": 38.2}, "ground_state": {"method": "r²SCAN", "program": "dft", "energy_above_hull_meV_per_atom": 71, "magnetic_order": "none"}, "notes_on_the_results": {"notes": ["The plasma frequency is 3.31 eV along c, 3.22 along a and 2.16 along b, with a root mean square of 2.94. On their own k-mesh, these sums have 0.55 states per eV and atom at the Fermi level.", "The resistivity times λ is 19.2 × 10⁻¹⁶ Ω m² along c, 21.0 along a and 38.2 along b, with a harmonic mean of 23.8."]}, "run_times": {"this_property": ["r²SCAN single point with band energies, 19 runs (14 atoms, 180 k-points): from 19 s (bands at 60 k-points) to 56 s (bands at 320 k-points) on 16 vCPUs (AMD EPYC), summing to 14 min.", "BoltzTraP2, band interpolation and Boltzmann transport, 5 runs (14 atoms, 8 bands): from 3 s (60 irreducible k-points) to 17 s (1,910 irreducible k-points) on 4 vCPUs, summing to 33 s.", "BoltzTraP2, band interpolation and Boltzmann transport (14 atoms, 8 bands, 5,341 irreducible k-points): 90 s on 32 vCPUs (AMD EPYC).", "Together these used 4.5 vCPU-hours."]}}